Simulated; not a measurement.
{"formula": "Nd3RuO7", "space_group": "Amm2", "property": "electric field gradients and quadrupole couplings", "method": {"name": "r²SCAN", "program": "our DFT code", "known_error": "In our tests on 74 crystals, none a known magnet or with a U, 83 quadrupole couplings lay typically 10% from the measured ones, but small ones can be far off, and in four salts with nearly degenerate d orbitals Fe's Mössbauer splittings were mostly 1.6 to 3 times too large."}, "notes": ["The gradients are for atoms at rest. Vzz is the tensor's principal value of largest size. A coupling is the size of eQVzz/h, for the isotope's tabulated quadrupole moment Q (Stone, IAEA, INDC(NDS)-0833, 2021). A site's number counts its element's sites in the structure's order.", "The gradients are those of the magnetic state, whose order, uneven filling of the orbitals or slight distortion can give a site a gradient or an asymmetry that the structure's symmetry forbids. Where it makes a site's atoms differ, the largest is given. An NQR line leaves out the hyperfine field of that order, which would split it.", "Any hyperfine field from the 4f moments of Nd is left out.", "The remaining notes are on the crystal's structure and ground state.", "Nd is calculated as trivalent, with its 4f electrons held in the core, so their moment and levels are left out. Its PAW file is pslibrary's, regenerated with an added f projector that was set by agreement with VASP.", "r²SCAN can choose the wrong magnetic order, or give one to a crystal that really has none."], "caution": "Some of these results are doubtful; see the notes after them.", "values": {"sites": {"Nd1": {"Vzz_1e21_V_per_m2": null}, "Nd2": {"Vzz_1e21_V_per_m2": null}, "Nd3": {"Vzz_1e21_V_per_m2": null}, "Ru": {"Vzz_1e21_V_per_m2": 8.26, "asymmetry": 0.07, "isotope": "101Ru", "quadrupole_coupling_size_MHz": 91.8, "highest_NQR_line_MHz": 27.5}, "O1": {"Vzz_1e21_V_per_m2": 8.86, "asymmetry": 0.04, "Vzz_axis": "along a", "isotope": "17O", "quadrupole_coupling_size_MHz": 5.48, "highest_NQR_line_MHz": 1.64}, "O2": {"Vzz_1e21_V_per_m2": 9.35, "asymmetry": 0.16, "Vzz_axis": "along a", "isotope": "17O", "quadrupole_coupling_size_MHz": 5.78, "highest_NQR_line_MHz": 1.73}, "O3": {"Vzz_1e21_V_per_m2": 1.54, "asymmetry": 0.88, "Vzz_axis": "along a", "isotope": "17O", "quadrupole_coupling_size_MHz": 0.956, "highest_NQR_line_MHz": 0.258}, "O4": {"Vzz_1e21_V_per_m2": 1.37, "asymmetry": 0.82, "Vzz_axis": "along a", "isotope": "17O", "quadrupole_coupling_size_MHz": 0.846, "highest_NQR_line_MHz": 0.23}, "O5": {"Vzz_1e21_V_per_m2": 5.6, "asymmetry": 0.25, "Vzz_axis": "towards a neighbouring Ru", "isotope": "17O", "quadrupole_coupling_size_MHz": 3.47, "highest_NQR_line_MHz": 1.03}, "O6": {"Vzz_1e21_V_per_m2": 5.66, "asymmetry": 0.4, "Vzz_axis": "towards a neighbouring Ru", "isotope": "17O", "quadrupole_coupling_size_MHz": 3.5, "highest_NQR_line_MHz": 1.02}}}, "structure": {"cell": {"a": 7.514, "b": 10.921, "c": 7.505}, "sites": [["Nd", "4c", 0.2475, 0, 0], ["Nd", "4d", 0, 0.2184, 0.3386], ["Nd", "4e", 0.5, 0.2252, 0.7235], ["Ru", "4c", 0.2515, 0, 0.5347], ["O", "2a", 0, 0, 0.4583], ["O", "2b", 0.5, 0, 0.6216], ["O", "4d", 0, 0.1331, 0.0582], ["O", "4e", 0.5, 0.1308, 0.0027], ["O", "8f", 0.2111, 0.1248, 0.7229], ["O", "8f", 0.2934, 0.127, 0.3628]], "relaxed_in": "r²SCAN", "starting_structure": "a calculated one from the Materials Project"}, "ground_state": {"method": "r²SCAN", "program": "our DFT code", "energy_above_hull_meV_per_atom": 0, "magnetic_order_without_4f_moments": "antiferromagnetic"}, "notes_on_the_results": {"notes": ["In 10²¹ V/m², Vzz comes out as +24.3 (asymmetry 0.73) at Nd1, −18.4 (asymmetry 0.78) at Nd2 and −21.4 (asymmetry 0.58) at Nd3. That isn't given as a value, since the 4f electrons are frozen as a round shell, which leaves out their own gradient.", "By Löwdin's projections, O1's p orbital along the axis of Vzz holds 1.51 electrons, and the two across it 1.71 each on average; O2's p orbital along the axis of Vzz holds 1.50 electrons, and the two across it 1.71 each on average; O6's p orbital along the axis of Vzz holds 1.54 electrons, and the two across it 1.69 each on average. These counts move charge from anions to cations, so they compare only between sites with like neighbours, and to about 0.03 electron. In our tests such counts followed large changes of a gradient, but not always those of about 10%.", "Where the asymmetry is near 1, Vzz's sign and axis say little.", "The remaining notes are on the crystal's structure and ground state.", "The crystal's relaxation began in space group P2_1/m with 44 atoms in the primitive cell, and didn't keep that symmetry, though it ended within 0.03 Å of some that it had lacked.", "Without a U, the gap in r²SCAN of a compound with moments on an open d shell can be several times too narrow.", "The ground state leaves out spin–orbit coupling, which is strong on Ru, and can change or remove the moments, and with them the order and any gap."]}, "run_times": {"this_property": ["Our DFT code, r²SCAN single point with electric field gradients (88 atoms, 32 k-points, spin-polarised): 5.0 min on 16 vCPUs (AMD EPYC).", "Our DFT code, r²SCAN single point (88 atoms, 32 k-points, spin-polarised): 8.6 min on 16 vCPUs (AMD EPYC).", "Together these used 3.6 vCPU-hours."]}}